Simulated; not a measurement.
{"formula": "CoRu3", "space_group": "P-6m2", "property": "vacancy", "of": {"defect": "Co vacancy", "charge": 0}, "method": {"name": "r²SCAN supercell, relaxed in a fixed cell", "program": "dft", "known_error": "In 25 pure metals the vacancy's energy was 0.3 eV from the measured one on average and up to 1.1 eV off; no alloy or metallic compound was checked, and of magnetic compounds only two oxides, whose O vacancies were 0.3 and 0.9 eV too high."}, "notes": ["It is in a ferromagnetic supercell of 48 atoms that repeats every 9.3 Å.", "The remaining notes are on the crystal's structure and ground state.", "r²SCAN puts the magnetic metals Cr, Fe and Co too low in energy beside many of their compounds, so one that has been made can seem unstable, most of all where that element is among its competing phases.", "r²SCAN can give a metal moments that are too large, or that the real one lacks, and can choose the wrong order."], "caution": "Some of these results are doubtful; see the notes after them.", "structure": {"cell": {"a": 2.677, "c": 8.337}, "sites": [["Co", "1a", 0, 0, 0], ["Ru", "1b", 0, 0, 0.5], ["Ru", "2h", "1/3", "2/3", 0.2462]], "relaxed_in": "r²SCAN", "starting_structure": "an ordered model of a disordered alloy, made by putting other elements into a structure from the Materials Project or the Crystallography Open Database and relaxing it with the learned potential PET-OMat"}, "values": {"formation_energy_with_its_atom_put_in_its_element_eV": 1.9, "the_same_with_no_atom_moved_eV": 2.02, "element_as": "ferromagnetic fcc Co (space group Fm-3m, lower in r²SCAN than its usual form)", "change_of_net_moment_muB": -1.0}, "ground_state": {"method": "r²SCAN", "program": "dft", "energy_above_hull_meV_per_atom": 108, "magnetic_order": "ferromagnetic"}, "notes_on_the_results": {"notes": ["Relaxing moves the nearest atoms: 6 Ru by 0.03 Å inwards on average; 6 Co by 0.08 Å outwards on average.", "A learned potential (PET-OMat) gave DFT its first guess, and found no other low minimum by pushing the atoms around this vacancy.", "The crystal lies above a mixture that has elemental Co, so Co's chemical potential in it may be above the element's, which would raise the energy by as much."]}, "run_times": {"this_property": ["The learned potential PET-OMat, relaxations of a supercell with a vacancy (47 atoms, 1 defect position): 23 s on 16 vCPUs (AMD EPYC).", "r²SCAN relaxation in a fixed cell, 2 runs (3×3×3 k-mesh, spin-polarised): 66 s (48 atoms, 4 steps) and 75 s (47 atoms, 5 steps) on 16 vCPUs (AMD EPYC).", "r²SCAN single point, 3 runs (spin-polarised): from 51 s (4 atoms, 2,940 k-points) to 4.7 min (47 atoms, 245 k-points) on 16 vCPUs (AMD EPYC), summing to 6.4 min.", "r²SCAN single point (4 atoms, 324 k-points, spin-polarised): 11 s on 4 vCPUs (AMD EPYC).", "Together these used 2.4 vCPU-hours.", "Its runs, timed or not, include those on the perfect crystal, but not any shared ones behind its element's energy."]}}